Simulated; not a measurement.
{"formula": "C6H16CaN14O10", "space_group": "P-1", "property": "spin–orbit splittings at the band edges", "method": {"name": "r²SCAN with spin–orbit coupling", "program": "dft", "known_error": "In our tests on 11 semiconductors with no atom heavier than tellurium, r²SCAN's split-off energies were typically 5% under the measured ones (in Carrier and Wei, arXiv:cond-mat/0403409), while its gaps are usually too narrow, and its spin splittings have had only one test against measurement (Sakano et al., arXiv:1205.3005)."}, "notes": ["The bands, and so the gap, were made self-consistent with spin–orbit coupling, with no atom moved.", "The crystal has an inversion, which with time reversal keeps every level twofold, so no band's spins are split.", "Coordinates of k are in the reciprocal axes of the conventional cell."], "caution": "The crystal's structure or ground state is in some doubt; see the notes after the results.", "values": {"r²SCAN_gap_without_the_coupling_eV": 1.65, "r²SCAN_gap_with_the_coupling_eV": 1.65, "valence_top_at": "zone-boundary point k = (0, 0, 0.5)", "conduction_bottom_at": "zone-boundary point k = (0.5, 0, −0.5)", "valence_spin_splitting_meV": 0, "valence_spin_splitting_coefficient_α_eV_Å": 0, "conduction_spin_splitting_meV": 0, "conduction_spin_splitting_coefficient_α_eV_Å": 0}, "structure": {"cell": {"a": 5.561, "b": 9.204, "c": 10.007, "alpha": 102.26, "beta": 97.89, "gamma": 104.74}, "sites": [["Ca", "1a", 0, 0, 0], ["C", "2i", 0.0198, 0.3455, 0.6702], ["C", "2i", 0.2688, 0.3887, 0.7539], ["C", "2i", 0.3267, 0.8084, 0.4503], ["O", "2i", 0.0525, 0.7608, 0.0065], ["O", "2i", 0.1104, 0.8063, 0.3683], ["O", "2i", 0.1172, 0.2684, 0.3935], ["O", "2i", 0.186, 0.9762, 0.7994], ["O", "2i", 0.411, 0.1356, 0.1302], ["N", "2i", 0.1073, 0.5693, 0.3803], ["N", "2i", 0.3302, 0.6689, 0.4592], ["N", "2i", 0.3666, 0.4876, 0.1275], ["N", "2i", 0.3735, 0.282, 0.7879], ["N", "2i", 0.3986, 0.637, 0.1378], ["N", "2i", 0.4277, 0.5327, 0.8051], ["N", "2i", 0.48, 0.0613, 0.487], ["H", "2i", 0.0918, 0.3321, 0.0409], ["H", "2i", 0.0674, 0.8946, 0.7196], ["H", "2i", 0.0986, 0.3667, 0.3774], ["H", "2i", 0.1835, 0.722, 0.0507], ["H", "2i", 0.2384, 0.0759, 0.7745], ["H", "2i", 0.2984, 0.2847, 0.4176], ["H", "2i", 0.4888, 0.2483, 0.1595], ["H", "2i", 0.4509, 0.9088, 0.8462]], "relaxed_in": "r²SCAN+rVV10", "starting_structure": "a measured one from the Crystallography Open Database"}, "ground_state": {"method": "r²SCAN+rVV10", "program": "dft", "energy_above_hull_meV_per_atom": 262, "magnetic_order": "none"}, "notes_on_the_results": {"notes": ["Without the coupling, neither edge is a threefold level that lies clear of the other bands, so no split-off energy is given.", "The remaining notes are on the crystal's structure and ground state.", "In our tests on crystals of molecules, so narrow a gap in r²SCAN+rVV10 was typically 25 to 40% narrower than HSE06's, which may itself be too narrow."]}, "run_times": {"this_property": ["r²SCAN single point, 2 runs (47 atoms): 8 s (24 k-points) and 17 s (96 k-points) on 16 vCPUs (AMD EPYC).", "r²SCAN single point with band energies, 2 runs (47 atoms, 24 k-points): 6 s (bands at 14 k-points) and 48 s (bands at 69 k-points) on 16 vCPUs (AMD EPYC).", "r²SCAN+SOC single point with band energies (47 atoms, 24 k-points, with a search for the band edges over many further k-points): 39 s on 16 vCPUs (AMD EPYC).", "Together these used 31 vCPU-minutes."]}}